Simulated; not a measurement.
{"step": "the O vacancy + H₂ → 2 H on its cations", "site": "a vacancy of O", "place": "0.5 Å into the amorphous InGaZnO₄ from interface 1, amorphous InGaZnO₄ under amorphous SiO₂", "stack": "amorphous SiO₂ on amorphous InGaZnO₄ (model 2)", "series": ["the reactions of one O vacancy (at O186, a vacancy of O) in a stack of amorphous SiO₂ on amorphous InGaZnO₄ (model 2), by the reagent", "the step the O vacancy + H₂ → 2 H on its cations, at the O vacancy of amorphous SiO₂ in a stack of amorphous SiO₂ on amorphous InGaZnO₄ (model 2), by its depth at interface 1, amorphous InGaZnO₄ under amorphous SiO₂"], "model": "The clean cell has 245 atoms and is 11.0 × 11.0 Å in the plane. It repeats 14 Å of amorphous InGaZnO₄ and 13 Å of amorphous SiO₂, with no vacuum. The periodic stack has 14 Å of amorphous InGaZnO₄ and 13 Å of amorphous SiO₂, with two abrupt interfaces and no hydrogen. Both glasses were melted and quenched together, with walls to keep their cations from mixing, on the learned potential NEP89, and then annealed on the learned potential PET-MAD, while a restraint kept the layers from polarising along the normal. This one was chosen from 8 that r²SCAN relaxed, by their energies, gaps, built-in fields and odd coordinations. r²SCAN aged it by keeping whichever of 280 local disturbances lowered it, and relaxed its atoms and its period at a fixed area. It is one model of many possible local structures.", "method": "Plane-wave PAW DFT in our DFT code, with waves that fade out about a cutoff of 510 eV and end at 561, the one k-point (¼, ¼, ¼) and 0.01 eV of Gaussian smearing. A model of springs sketched routes for this step, with its possible partners and the sides from which they meet. A learned potential followed those, and proposed 2 routes. The meta-GGA r²SCAN took a single point at each one's top, and relaxed the ends of each, with all atoms free in a fixed lattice. It ran a climbing-image nudged elastic band of five inner images on 2 of them, and the one with about the lowest top is given, with a preference for the named bonds and for low ends. That path dipped under an end, so it was run again from the dip. The screened hybrid HSE06 then relaxed that route's ends and band again. The values in the double range-separated hybrid HISS are single points on HSE06's structures. The values in r²SCAN+rVV10 and the GGA RPBE are single points on r²SCAN's structures. The periodic images of each stage's fitted dipole are removed by this study's own model of layered dielectrics. Every functional's start, top and end were solved with a search for lower electronic states. This is one step at one site of one model, and another mechanism can be lower. The energies have no vibrations, tunnelling or temperature.", "known_errors": "Against 10 measured activation energies of H₂'s reaction with dangling bonds and of the H's loss, with zero-point terms, HSE06 was 0.35 eV off on average (16% of their size). That missed our marks, but beat predicting no change between like cases. The others' mean misses were: HISS 0.36 eV (17%), r²SCAN 0.39 eV (18%). At the Si and Ge of a channel, its barriers counted from H₂ in the gas were on average 0.33 eV too low (21%), and its energies to free an H atom 0.48 eV too high (18%). Some of the measured barriers count from H₂ dissolved in the oxide, which could move that first error by 0.1 eV (6%) either way. Those are all in Si, SiGe, SiC or SiO₂, and no other material's, passivant's or step's energy was checked. In 162 cases drawn at random, a wider search from another seed found a top over 0.1 eV lower in r²SCAN for 11, by up to 1.05 eV (65% of its barrier). In 124 cases, VASP's r²SCAN barrier on the same structures differed by 0.01 eV on average (0.9%). A site alone was relaxed once from the clean stack's structure, with no search for lower forms. ", "notes": ["In r²SCAN the program warned that an end may lie above its minimum, which would make the barrier from it too low.", "In r²SCAN the path passes a well of at least 0.59 eV, so it is more than one step, and only one of its tops was climbed.", "The two paths differ in whether In34–O82 changes, so some of the functionals' spread may come from that."], "conventions": "The reaction energy is the end's less the start's. Each is this route's own local minimum, with the reactants or the products side by side, and their lowest form can lie well under it. Atoms keep their numbers in the clean stack, but for added ones and the site's own H, which follow those, and z runs across the layers. Each near atom is given in one periodic image, so a bond may cross the cell's edge. An IAO charge is an atom's charge in our DFT code's intrinsic atomic orbitals.", "bonds_in_HSE06": {"broken": ["In34–O192", "Zn44–Si157", "Zn44–O234", "Zn48–O126", "H246–H247"], "formed": ["In28–H247", "In34–O82", "In36–O192", "Zn44–O126", "Zn44–H247", "Si157–H246"]}, "barrier_eV": {"HSE06": 1.06, "HISS": 1.21}, "reverse_barrier_eV": {"HSE06": 2.67, "HISS": 2.99}, "reaction_energy_eV": {"HSE06": -1.62, "HISS": -1.78}, "agreement_of_the_functionals": {"spread_of_the_barrier": "0.25 eV, or 24% of HSE06's barrier", "all_give_the_reaction_energy_one_sign": true}, "paths": {"HSE06": {"distance_along_it_angstrom": [0.0, 1.93, 4.61, 7.17, 7.75, 9.63, 11.19], "uncorrected_energy_eV": [0.0, 0.01, 1.06, -1.18, -1.14, -1.14, -1.61], "lengths_angstrom": {"In28–H247": [3.1, 3.67, 3.82, 4.12, 3.8, 2.29, 1.83], "In33–H246": [3.98, 3.44, 2.58, 3.26, 3.21, 3.18, 3.09], "In34–O82": [2.6, 2.34, 2.31, 2.32, 2.32, 2.29, 2.27], "In34–O192": [2.37, 3.03, 3.07, 2.97, 2.96, 2.95, 2.91], "In36–O192": [2.8, 2.27, 2.24, 2.25, 2.27, 2.3, 2.35], "Zn44–O126": [4.19, 4.2, 4.01, 3.65, 3.6, 3.25, 2.05], "Zn44–Si157": [2.53, 2.55, 2.82, 3.85, 3.83, 3.94, 4.42], "Zn44–O234": [2.19, 2.18, 2.08, 2.06, 2.12, 2.68, 2.78], "Zn44–H247": [2.65, 3.2, 2.46, 1.64, 1.64, 1.61, 1.66], "Zn48–O126": [2.01, 2.01, 2.02, 2.01, 2.01, 2.03, 2.78], "Si157–H246": [3.02, 2.71, 1.95, 1.45, 1.45, 1.48, 1.48], "H246–H247": [0.74, 0.74, 0.96, 1.83, 1.92, 2.86, 3.41]}}}, "rates": {"about": "Estimates as (kT/h) exp(−barrier/kT), with any zero-point term above, and with no entropy or tunnelling. They are for atoms that already lie as at that end, so the supply of a reactant isn't in them. A barrier under 0.15 eV has none, nor has a path with no top between its ends, or an end that is held or that lies over a dip. The isotope ratio is from the harmonic partition functions of the modes above. An error of 0.1 eV is a factor of 18 at 125 °C, and of 6 at 400 °C.", "forward at 125 °C": {"log10_per_second": {"HSE06": 0.1, "HISS": -1.8}, "spread_in_decades": 3.2, "rate_over_that_with_D_for_every_moving_H": 3.0}, "forward at 400 °C": {"log10_per_second": {"HSE06": 5.6, "HISS": 4.5}, "spread_in_decades": 1.8, "rate_over_that_with_D_for_every_moving_H": 2.4}, "reverse at 125 °C": {"log10_per_second": {"HSE06": -19.5, "HISS": -23.6}, "spread_in_decades": 9.8, "rate_over_that_with_D_for_every_moving_H": 2.6}, "reverse at 400 °C": {"log10_per_second": {"HSE06": -6.0, "HISS": -8.4}, "spread_in_decades": 5.7, "rate_over_that_with_D_for_every_moving_H": 1.9}}, "electrons_in_HSE06": {"gap of amorphous InGaZnO₄, eV": 2.62, "start": {"iao_charges": {"H246": 0.01, "H247": -0.01, "Si157": 1.06, "Zn44": 1.27, "In33": 1.21}, "localised orbitals over the valence edge of amorphous InGaZnO₄": [{"eV": 0.95, "spin": "both", "filling": 1.0, "largest_shares": {"Si157": 0.28, "Zn44": 0.24, "O233": 0.1, "O177": 0.06}}]}, "top": {"iao_charges": {"H246": -0.06, "H247": -0.18, "Si157": 1.23, "Zn44": 1.44, "In33": 1.16}, "localised orbitals over the valence edge of amorphous InGaZnO₄": [{"eV": 1.64, "spin": "both", "filling": 1.0, "largest_shares": {"H247": 0.21, "Si157": 0.16, "H246": 0.14, "Zn44": 0.1}}]}, "end": {"iao_charges": {"H246": -0.22, "H247": -0.35, "Si157": 1.55, "Zn44": 1.51, "In33": 1.28}, "localised orbitals over the valence edge of amorphous InGaZnO₄": [{"eV": -0.12, "spin": "both", "filling": 1.0, "largest_shares": {"H247": 0.19, "O76": 0.11, "O106": 0.1, "O120": 0.08}}]}}, "ends_in_HSE06": {"start": [{"atom": "H246", "bonds_angstrom": {"H247": 0.741}}, {"atom": "H247", "bonds_angstrom": {"H246": 0.741}}, {"atom": "Si157", "bonds_angstrom": {"O177": 1.632, "O233": 1.651, "O204": 1.671, "Zn44": 2.534}, "bond_angles_degrees": [96.7, 97.2, 97.9, 107.6, 115.7, 141.8]}, {"atom": "Zn44", "bonds_angstrom": {"O106": 2.003, "O224": 2.023, "O234": 2.19, "Si157": 2.534}, "bond_angles_degrees": [77.5, 87.8, 106.9, 109.2, 123.5, 136.4]}, {"atom": "In33", "bonds_angstrom": {"O106": 2.058, "O78": 2.077, "O122": 2.114, "O79": 2.121, "O241": 2.171}}], "end": [{"atom": "H246", "bonds_angstrom": {"Si157": 1.481}}, {"atom": "H247", "bonds_angstrom": {"Zn44": 1.658, "In28": 1.831}, "bond_angles_degrees": [125.4]}, {"atom": "Si157", "bonds_angstrom": {"H246": 1.481, "O177": 1.62, "O233": 1.632, "O204": 1.641}, "bond_angles_degrees": [105.3, 105.9, 106.1, 110.1, 114.0, 115.1]}, {"atom": "Zn44", "bonds_angstrom": {"H247": 1.658, "O224": 1.901, "O106": 1.936, "O126": 2.046}, "bond_angles_degrees": [92.1, 100.2, 100.5, 107.1, 119.2, 139.7]}, {"atom": "In33", "bonds_angstrom": {"O106": 2.06, "O241": 2.101, "O78": 2.102, "O122": 2.117, "O79": 2.137}}]}, "near_atoms_in_HSE06_angstrom": {"start": {"H247": [-0.75, -0.93, 1.01], "H246": [-0.79, -1.62, 1.28], "In33": [-0.6, 1.21, -1.52], "O241": [-1.89, 0.87, 0.2], "Zn44": [0.21, -1.83, -1.29], "O79": [1.0, 1.96, -0.36], "O106": [-0.97, -0.63, -2.38], "O210": [1.52, 1.6, 2.36], "Si157": [2.09, -1.54, 0.38], "Si144": [-1.84, 1.86, 1.52], "O204": [2.71, -0.45, 1.48], "O177": [1.56, -2.65, 1.46], "O122": [0.71, 1.86, -3.04], "O195": [-1.98, 0.82, 2.75], "Si164": [2.27, 0.28, 2.87], "O185": [-1.18, -1.51, 3.73], "O224": [-0.86, -3.45, -0.7], "In28": [-3.66, -0.33, 0.12], "O78": [-1.94, 2.58, -2.32], "O76": [3.61, 0.92, -1.35], "O233": [3.33, -2.03, -0.59], "Si153": [-2.43, -0.64, 3.27], "O207": [-3.26, -1.39, 2.03], "Zn56": [3.5, -0.75, -2.24], "Ga19": [-1.39, -0.68, -4.2], "O234": [0.33, -3.15, -3.03], "Si156": [0.89, -3.74, 2.42], "O136": [-0.56, -4.19, 1.86], "Si154": [-1.48, -4.32, 0.53], "O218": [-2.94, -3.79, 1.01], "O120": [-4.46, -1.99, -0.73], "Ga6": [-4.34, -1.47, -2.49], "In34": [-2.81, 4.32, -1.38], "O126": [-3.36, -2.71, -3.32], "In32": [-1.71, -3.89, -3.75], "O82": [-0.99, 5.34, -2.93], "In36": [4.95, -3.37, -0.28], "Zn48": [-3.74, -2.86, -5.29], "O192": [-4.76, 5.15, -0.32]}, "top, those over 0.1 Å from the start": {"H247": [0.0, 0.0, 0.0], "H246": [0.67, -0.67, -0.11], "In33": [-0.59, 1.16, -1.41], "O241": [-2.13, 1.02, 0.22], "Zn44": [0.1, -2.03, -1.39], "O79": [1.02, 2.22, -0.36], "O210": [1.31, 1.18, 2.21], "Si157": [2.19, -1.74, 0.48], "Si144": [-1.96, 1.95, 1.56], "O204": [2.86, -0.71, 1.59], "O177": [1.54, -2.88, 1.44], "O195": [-2.14, 0.93, 2.81], "Si164": [2.32, 0.13, 2.88], "O185": [-0.98, -1.33, 3.38], "O224": [-0.86, -3.59, -0.72], "In28": [-3.81, -0.24, 0.16], "O78": [-1.89, 2.48, -2.38], "O233": [3.33, -2.19, -0.61], "O234": [0.38, -3.26, -3.03], "Si156": [0.73, -3.84, 2.47], "O136": [-0.72, -4.19, 1.89], "Si154": [-1.59, -4.35, 0.53], "O218": [-3.0, -3.65, 0.92], "O120": [-4.5, -1.91, -0.78], "In34": [-2.6, 4.28, -1.56], "In32": [-1.77, -3.99, -3.71], "O82": [-0.96, 5.25, -2.87], "In36": [5.1, -3.44, -0.32], "O192": [-5.09, 5.47, -0.23]}, "end, those over 0.1 Å from the start": {"H247": [-1.99, -1.27, -0.08], "H246": [1.37, -0.65, 0.02], "O241": [-1.87, 1.22, 0.13], "Zn44": [-1.52, -2.06, -1.46], "O106": [-0.84, -0.57, -2.5], "O210": [1.57, 1.2, 2.18], "Si157": [2.33, -1.57, 0.67], "Si144": [-1.8, 1.99, 1.56], "O204": [3.11, -0.81, 1.89], "O177": [1.43, -2.73, 1.37], "O195": [-2.08, 0.83, 2.67], "Si164": [2.44, 0.14, 3.02], "O185": [-0.99, -1.41, 3.41], "O224": [-0.92, -3.71, -0.73], "In28": [-3.54, -0.32, 0.12], "O78": [-1.85, 2.53, -2.52], "O233": [3.28, -2.11, -0.54], "O207": [-3.34, -1.4, 2.11], "Zn56": [3.58, -0.78, -2.15], "O234": [0.23, -3.32, -3.22], "Si156": [0.79, -3.8, 2.4], "O136": [-0.66, -4.28, 1.88], "Si154": [-1.59, -4.47, 0.57], "O120": [-4.73, -1.84, -0.74], "In34": [-2.6, 4.3, -1.59], "O126": [-2.92, -2.51, -2.88], "In32": [-1.76, -4.04, -3.82], "O82": [-0.98, 5.23, -2.87], "In36": [5.02, -3.47, -0.3], "Zn48": [-3.67, -2.89, -5.53], "O192": [-4.98, 5.4, -0.33]}}, "run_times": ["r²SCAN relaxation in our DFT code (245 atoms): 64 s on 16 vCPUs (AMD EPYC).", "r²SCAN single point with a search for lower states in our DFT code, 5 runs (244 to 246 atoms): 119 to 151 s each on 16 vCPUs (AMD EPYC).", "sketches of the reaction's routes from a model of springs: 4 s on 2 vCPUs (Intel Xeon).", "searches for saddles and their ends with a learned potential, and not DFT (246 atoms): 119 s on one shared H100.", "r²SCAN single point in our DFT code, 2 runs (246 atoms): 38 to 46 s each on 16 vCPUs (AMD EPYC).", "r²SCAN relaxation of a reaction's end in our DFT code, 7 runs (244 to 246 atoms): 52 to 204 s each on 16 vCPUs (AMD EPYC).", "r²SCAN elastic band in our DFT code, 3 runs (246 atoms): 775 to 1,527 s each on 16 vCPUs (AMD EPYC).", "HSE06 relaxation in our DFT code (245 atoms): 499 s on 16 vCPUs (AMD EPYC).", "HSE06 single point with a search for lower states in our DFT code, 4 runs (244 to 246 atoms): 33 to 37 s each on one H200.", "HSE06 relaxation of a reaction's end in our DFT code, 3 runs (244 to 246 atoms): 16 to 24 s each on one H200.", "HSE06 elastic band in our DFT code (246 atoms): 153 s on one H200.", "HSE06 single point with a search for lower states in our DFT code (246 atoms): 39 s on one H100.", "HISS single point with a search for lower states in our DFT code, 4 runs (245 to 246 atoms): 52 to 61 s each on one H200.", "HISS single point with a search for lower states in our DFT code (244 atoms): 51 s on one H100.", "RPBE single point with a search for lower states in our DFT code, 5 runs (244 to 246 atoms): 79 to 123 s each on 16 vCPUs (AMD EPYC, Intel Xeon).", "r²SCAN+rVV10 single point with a search for lower states in our DFT code, 5 runs (244 to 246 atoms): 103 to 141 s each on 16 vCPUs (AMD EPYC).", "r²SCAN displacements of hydrogen in our DFT code, 3 runs (246 atoms): 233 to 381 s each on 16 vCPUs (AMD EPYC)."]}